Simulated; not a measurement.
{"subject": "Segregation of B as an interstitial to the (211) twin boundary of MoSi2 (C11b)", "series": ["Guests as interstitials at the (211) twin boundary of MoSi2 (C11b), in which the guest changes", "B as an interstitial at the grain boundaries of MoSi2 (C11b), in which the boundary changes"], "method": "Plane-wave PAW r²SCAN, at a cutoff of 450 eV, with no spin–orbit coupling, zero-point energy or entropy. The periodic cell has 162 sites and one guest for every 0.85 nm² of the boundary, 8.4 Å from its images. Its size is fixed, and its second boundary, whose atoms are held, is 12.9 Å away. The learned potential PET-MAD proposed forms at the boundary from 66 starts. r²SCAN relaxed 7 of those forms, mostly the likeliest to be lowest. The perfect crystal, in a cell of 81 sites, was searched likewise. The potential also started the guest on the host's sites, with that atom pushed into a hole or onto the face, and in further holes. Forms that DFT found lower from those are included. Throughout, the perfect crystal included, the guest is an added atom. It may prefer another sort of site, which isn't compared here. A guest beside a vacancy wasn't tried, and a large one may lie lower there. Relaxations ran to 0.015 eV/Å, looser than the program's default, on 4 k-points with a Gaussian smearing of 0.25 eV. Each energy is a single point on 27 k-points, at a smearing of 0.15 eV, with a search for lower electronic states, extrapolated to no smearing. In those the program solves a few k-points and interpolates to the rest, which isn't its default, and the search's trials take a coarser mesh. The other cells' meshes are about as dense. The other methods are such single points on r²SCAN's lowest structures, scaled to their own volume of MoSi2: PBEsol (300 eV, lengths × 0.9978) and RPBE (300 eV, lengths × 1.0101). Neighbours are an element's atoms up to 1.25 times as far as its nearest. A segregation energy is a form's energy less that of the guest's lowest form in the perfect crystal, so a negative one means that the boundary binds it. The perfect crystal's lowest form was also relaxed in r²SCAN in a cell of 432 sites. That changes its lowest energy by -0.38 eV in r²SCAN, -0.33 eV in PBEsol and -0.31 eV in RPBE, and the segregation energies count from there. Whether the guest would dissolve or precipitate isn't tested.", "known_errors": "In our tests on 6 cases in conducting compounds, twice the area moved the lowest segregation energy by 0.03 eV on average (3% of the mean size, and at most 0.05 eV), and the change in the work of separation by 0.02 eV on average (2% of the mean size, and at most 0.03 eV). Harder searches on other potentials found a form over 0.05 eV lower, in the bulk or at the boundary, in 1 of 20 random cases, and on the faces in 1 of 20. The wider cells were of NiAl, RuAl and TiN, the searches were in those, ZrN and TaN, and neither had a silicide or an antisite. An added guest in a conducting compound has many forms. In MoSi2 and WSi2 a defect's energy can converge slowly with the cell's size. So a weak binding's sign may differ at a lower coverage. ", "lab_check": "Too few measurements could be compared to pass or fail our segregation energies in conducting compounds. Against the only one, a loosely measured free energy in NiAl, r²SCAN bound the guest too strongly, by 438% of the measured size.", "clean_boundary": {"method": "r²SCAN", "crystal": "C11b", "disorientation_deg": 42.11, "energy_J_m2": 1.551, "excess_volume_A": 0.22, "work_of_separation_J_m2": 3.24, "roomiest_hole_radius_A": 2.23, "roomiest_hole_radius_in_the_bulk_A": 1.73, "repeat_in_coincidence_cells": 1, "found_by": "A search of 886 trials on interatomic potentials, ranked by the learned PET-MAD, varied the grains' slide, the boundary's number of atoms and its repeat, at the crystal's composition. r²SCAN relaxed the lowest candidates, and this is the lowest of those that ended soundly, or the simplest that ties with it."}, "in_the_perfect_crystal": [{"form": "interstitial", "r²SCAN": {"nearest_site_of_the_clean_cell_A": 1.73, "guest_to_neighbours_A": {"Si": [1.99, 1.99, 1.99, 1.99], "Mo": [2.49, 2.49, 2.49, 2.49]}, "guest_Voronoi_volume_A3": 8.9, "largest_move_of_the_host_A": 0.26, "guest_Bader_charge_e": -2.36}}], "at_the_boundary": [{"form": "interstitial, on the plane", "such_places_per_nm2": 3.51, "r²SCAN": {"nearest_site_of_the_clean_cell_A": 1.29, "guest_to_neighbours_A": {"Si": [1.88, 1.91, 1.94], "Mo": [2.28, 2.31, 2.66]}, "guest_Voronoi_volume_A3": 10.8, "largest_move_of_the_host_A": 0.83, "guest_Bader_charge_e": -2.32, "segregation_energy_eV": -1.21}}, {"form": "interstitial, 1.1 Å from the plane", "such_places_per_nm2": 7.03, "r²SCAN": {"nearest_site_of_the_clean_cell_A": 1.13, "guest_to_neighbours_A": {"Si": [1.9, 2.23], "Mo": [2.1, 2.31, 2.58]}, "guest_Voronoi_volume_A3": 10.8, "largest_move_of_the_host_A": 0.81, "guest_Bader_charge_e": -1.15, "segregation_energy_eV": -0.84}}, {"form": "interstitial, 1.7 Å from the plane", "such_places_per_nm2": 7.03, "r²SCAN": {"nearest_site_of_the_clean_cell_A": 1.69, "guest_to_neighbours_A": {"Si": [1.99, 2.01, 2.08, 2.2], "Mo": [2.43, 2.45, 2.51, 2.67]}, "guest_Voronoi_volume_A3": 9.8, "largest_move_of_the_host_A": 0.34, "guest_Bader_charge_e": -1.86, "segregation_energy_eV": -0.75}}, {"form": "interstitial, on the plane", "such_places_per_nm2": 3.51, "r²SCAN": {"nearest_site_of_the_clean_cell_A": 2.06, "guest_to_neighbours_A": {"Si": [2.06, 2.06, 2.42, 2.42, 2.43], "Mo": [2.21, 2.21, 2.29]}, "guest_Voronoi_volume_A3": 9.6, "largest_move_of_the_host_A": 0.17, "guest_Bader_charge_e": -1.36, "segregation_energy_eV": -0.73}}, {"form": "interstitial, 0.3 Å from the plane", "such_places_per_nm2": 7.03, "r²SCAN": {"nearest_site_of_the_clean_cell_A": 1.25, "guest_to_neighbours_A": {"Si": [1.9, 1.92, 2.06], "Mo": [2.22, 2.46, 2.62]}, "guest_Voronoi_volume_A3": 11.0, "largest_move_of_the_host_A": 0.88, "guest_Bader_charge_e": -2.05, "segregation_energy_eV": -0.65}}, {"form": "interstitial, 3.3 Å from the plane", "such_places_per_nm2": 7.03, "r²SCAN": {"nearest_site_of_the_clean_cell_A": 1.73, "guest_to_neighbours_A": {"Si": [1.99, 2.0, 2.01, 2.03], "Mo": [2.42, 2.47, 2.47, 2.5]}, "guest_Voronoi_volume_A3": 8.9, "largest_move_of_the_host_A": 0.3, "guest_Bader_charge_e": -2.25, "segregation_energy_eV": -0.2}}], "lowest_form": {"segregation_energy_eV": {"r²SCAN": -1.21, "PBEsol": -1.04, "RPBE": -1.15}, "agreement": "The methods agree on the sign. In r²SCAN, PBEsol and RPBE the boundary binds the guest. They span 0.17 eV, or 14% of the largest."}, "cohesion": {"method": "The cell is parted at the weakest cut that was found for the clean boundary (others may be as weak) by 13 Å of vacuum, with a dipole correction, and relaxed. The change in the work of separation is the guest's energy on the faces less that in its lowest form at the boundary (Rice and Wang's measure), so a positive one strengthens it and a negative one embrittles it. This is ideal brittle parting, with no plasticity, and it matters only as far as the guest gathers there. r²SCAN relaxed 2 of the potential's forms on the faces.", "lab_check": "Too few measurements could be compared to pass or fail our changes to cohesion in conducting compounds. r²SCAN had the right sign for 0 of 2 guests that mechanical tests find to strengthen NiAl's boundaries, or for 2 of 2 with the guest left where the cut finds it. No other compound was checked.", "with_the_guest_in_its_lowest_form_on_or_just_under_either_face": {"form": "added, 0.7 Å beneath the outermost plane of a face that ends in Mo and Si, though open to the vacuum", "r²SCAN": {"guest_to_neighbours_A": {"Si": [1.99, 2.01, 2.04], "Mo": [2.23, 2.46, 2.54]}, "largest_move_of_the_host_A": 0.37, "guest_Bader_charge_e": -1.81, "change_in_work_function_eV": 0.06, "segregation_energy_eV": -2.0}, "change_in_work_of_separation_eV_per_guest": {"r²SCAN": -0.79, "PBEsol": -0.85, "RPBE": -0.74}, "at_this_coverage": {"r²SCAN": {"J_m2": -0.15, "percent_of_the_clean_work": -4.6}}, "agreement": "The methods agree on the sign. In r²SCAN, PBEsol and RPBE it lowers the work of separation of the boundary. They span 0.11 eV, or 13% of the largest."}, "with_the_guest_left_where_that_cut_finds_it": {"form": "added, 0.6 Å beyond the outermost plane of a face that ends in Mo and Si", "r²SCAN": {"guest_to_neighbours_A": {"Si": [1.89, 1.9], "Mo": [2.32, 2.38]}, "largest_move_of_the_host_A": 0.55, "guest_Bader_charge_e": -1.77, "change_in_work_function_eV": 0.17, "segregation_energy_eV": -1.23}, "change_in_work_of_separation_eV_per_guest": {"r²SCAN": -0.02, "PBEsol": -0.09, "RPBE": -0.04}, "at_this_coverage": {"r²SCAN": {"J_m2": 0.0, "percent_of_the_clean_work": -0.1}}, "agreement": "In PBEsol it lowers the work of this parting, which isn't the easiest. In r²SCAN and RPBE the value is within 0.05 eV of zero. They span 0.07 eV, or 78% of the largest."}}, "structure": {"about": "The lowest form at the boundary, relaxed in r²SCAN, in Å, from the guest outwards. The boundary is normal to z.", "cell": [[9.307, 3.974, 0.0], [-2.864, 7.948, 0.0], [0.0, 0.0, 25.791]], "atoms": "B 0.00 0.00 0.00; Si 1.69 0.42 -0.71; Si -0.78 -1.13 1.32; Si -0.77 -1.17 -1.34; Mo -0.72 1.51 1.54; Mo -0.66 1.51 -1.61; Mo 1.45 -2.22 -0.06; Si 0.11 -0.12 3.40; Si 1.51 2.82 1.16; Si -2.84 0.14 1.99; Si 2.19 -1.31 2.38; Si -2.81 0.15 -2.07; Si 0.09 -0.14 -3.51; Si 1.55 2.94 -1.23; Si 2.23 -1.34 -2.51; Si -1.65 3.22 -0.04; Si -0.98 -3.49 -0.01; Si 3.56 -0.87 0.01; Si -3.73 -0.78 -0.05; Mo 2.24 1.26 2.94; Mo 2.25 1.25 -2.97; Mo -3.59 1.71 -0.05; Mo 0.08 -2.72 2.92; Mo 3.66 1.68 -0.06; Mo 0.11 -2.70 -3.02; Mo -2.83 -2.48 1.54; Mo -2.81 -2.48 -1.63; Si 0.07 2.40 3.82; Si -2.82 2.66 2.43; Si -0.64 4.10 1.97; Si 0.09 2.41 -3.91; Si -2.80 2.67 -2.51; Si -0.63 4.11 -2.05; Si -2.09 -1.58 3.84; Si -2.08 -1.58 -3.93; Si 4.36 0.12 2.00; Si 4.42 0.09 -2.07; Mo -2.08 1.00 4.31; Mo -2.05 1.01 -4.39; Mo 4.38 -2.52 1.54; Mo 4.40 -2.49 -1.63; Si 3.35 4.42 0.01; Si 2.25 3.82 3.39; Si 0.79 -1.84 5.22; Si 4.33 2.66 2.41; Si 2.95 -0.42 4.80; Si 2.28 3.84 -3.48; Si 0.80 -1.84 -5.32; Si 4.37 2.67 -2.51; Si -2.05 -4.11 3.40; Si 2.96 -0.41 -4.89; Si -2.03 -4.11 -3.48; Mo 0.79 0.74 5.72; Mo -4.93 1.26 2.92; Si -2.76 -5.06 1.19; Si -2.73 -5.07 -1.27; Mo -4.90 1.27 -3.02; Mo 0.82 0.74 -5.80; Mo 2.94 -2.97 4.30; Mo 2.97 -2.98 -4.39; Si -2.06 3.56 4.80; Si 2.93 2.13 5.22; Si -1.35 -0.66 6.19; Si -2.05 3.57 -4.89; Si -4.22 -0.41 4.80; Si -1.34 -0.65 -6.28; Si -4.20 -0.40 -4.89; Si 2.96 2.13 -5.35; Si 5.08 -1.59 3.82; Si 5.11 -1.58 -3.92; Mo -1.36 -3.24 5.72; Mo -4.22 -2.98 4.30; Mo -4.21 -2.97 -4.39; Mo -1.35 -3.23 -5.81; Si -1.35 1.87 6.65; Si -4.22 2.13 5.23; Si 0.80 3.32 6.18; Si -4.21 2.13 -5.32; Si -1.34 1.88 -6.74; Si 0.81 3.32 -6.27; Si -3.50 -2.10 6.65; Si 1.52 -0.92 7.61; Si 3.66 -2.10 6.65; Si -3.49 -2.10 -6.74; Si 1.53 -0.91 -7.70; Mo -3.50 0.48 7.11; Si 3.67 -2.10 -6.74; Mo 2.94 4.71 5.72; Mo 3.66 0.48 7.11; Mo -3.48 0.48 -7.20; Mo 2.96 4.71 -5.81; Mo 1.52 -3.50 7.11; Mo 3.67 0.48 -7.20; Mo 1.53 -3.49 -7.20; Si 1.51 1.62 8.03; Si -0.64 -2.35 8.03; Si 1.52 1.63 -8.13; Si -0.63 -2.35 -8.13; Si -3.50 -4.63 6.18; Si -3.48 -4.63 -6.28; Mo -0.63 0.21 8.53; Mo -0.62 0.22 -8.61; Si -3.49 3.06 7.61; Si 3.67 3.06 7.61; Si -3.48 3.06 -7.70; Si 3.68 3.06 -7.71; Si -0.62 2.79 9.01; Si -2.77 -1.18 9.01; Si -0.62 2.79 -9.10; Si -2.77 -1.18 -9.10; Mo 1.52 4.19 8.53; Mo 1.52 4.19 -8.62; Mo -2.78 -3.76 8.53; Mo -2.77 -3.76 -8.62; Si -2.80 1.35 9.43; Si -5.65 1.62 8.03; Si -2.80 1.35 -9.53; Si -5.64 1.63 -8.13; Si 2.21 -2.63 9.43; Si 4.39 -1.18 9.01; Si 2.21 -2.63 -9.53; Mo 2.22 -0.05 9.91; Si 4.39 -1.18 -9.11; Mo 2.23 -0.04 -10.00; Si 4.36 1.35 9.43; Si 0.12 -1.45 10.41; Si 4.36 1.35 -9.53; Si 0.12 -1.45 -10.51; Mo 0.08 -4.02 9.91; Mo 0.08 -4.02 -10.00; Si 0.10 1.08 10.86; Si 2.27 2.53 10.41; Si 0.10 1.08 -10.95; Si 2.27 2.53 -10.51; Mo -4.93 -0.05 9.91; Mo -4.93 -0.04 -10.00; Si -2.05 -2.89 10.86; Mo -2.04 -0.29 11.28; Si -2.05 -2.89 -10.95; Mo -2.04 -0.29 -11.38; Mo 0.10 3.69 11.28; Si -2.03 -5.42 10.41; Mo 0.10 3.69 -11.38; Si -2.02 -5.42 -10.51; Si -2.09 2.30 11.62; Si 2.93 -1.68 11.62; Si -2.09 2.30 -11.72; Si 2.24 5.06 10.86; Si 2.93 -1.68 -11.72; Si 2.24 5.06 -10.95; Mo 5.11 -0.29 11.28; Mo 5.11 -0.29 -11.38; Si -4.23 -1.68 11.62; Si -4.23 -1.68 -11.72; Mo 0.88 -0.48 12.85; Si -1.08 -1.96 12.85; Si 1.07 2.02 12.85; Si 3.28 0.73 12.85; Si 1.13 -3.24 12.85; Si -3.88 0.73 12.85; Mo 3.03 3.50 12.85; Mo -1.26 -4.45 12.85; Si -3.22 -5.93 12.85"}, "run_times": ["relaxations with the learned potential PET-MAD, which propose the guest's sites, 4 runs (81 to 162 atoms): 163 to 470 s each on 16 vCPUs (AMD EPYC).", "r²SCAN relaxation, 19 runs (81 to 163 atoms): 65 to 645 s each on 8 vCPUs (AMD EPYC, Intel Xeon).", "r²SCAN single point, with a search for lower electronic states, in the DFT code, 4 runs (81 to 82 atoms): 230 to 358 s each on 8 vCPUs (AMD EPYC).", "PBEsol stresses of the perfect crystal, for its lattice, in the DFT code (3 atoms): 20 s on 16 vCPUs (AMD EPYC).", "PBEsol single point, with a search for lower electronic states, in the DFT code, 4 runs (81 to 82 atoms): 78 to 132 s each on 8 vCPUs (AMD EPYC).", "RPBE stresses of the perfect crystal, for its lattice, in the DFT code (3 atoms): 19 s on 16 vCPUs (AMD EPYC).", "RPBE single point, with a search for lower electronic states, in the DFT code, 4 runs (81 to 82 atoms): 99 to 111 s each on 8 vCPUs (AMD EPYC).", "r²SCAN single point, with a search for lower electronic states, in the DFT code, 6 runs (162 to 163 atoms): 27 to 62 s each on one H200.", "r²SCAN single point, with a search for lower electronic states, in the DFT code, 3 runs (163 atoms): 374 to 863 s each on 16 vCPUs (AMD EPYC, Intel Xeon).", "PBEsol single point, with a search for lower electronic states, in the DFT code, 4 runs (163 to 433 atoms): 17 to 35 s each on one H100.", "PBEsol single point, with a search for lower electronic states, in the DFT code, 3 runs (162 to 163 atoms): 14 to 19 s each on one H200.", "RPBE single point, with a search for lower electronic states, in the DFT code, 5 runs (162 to 433 atoms): 17 to 32 s each on one H100.", "r²SCAN single point, with a search for lower electronic states, in the DFT code, 3 runs (163 to 433 atoms): 54 to 69 s each on one H100.", "RPBE single point, with a search for lower electronic states, in the DFT code, 2 runs (162 to 163 atoms): 22 to 23 s each on one H200.", "rev-vdW-DF2 stresses of the perfect crystal, for its lattice, in the DFT code (3 atoms): 36 s on 16 vCPUs (Intel Xeon).", "rev-vdW-DF2 single point, with a search for lower electronic states, in the DFT code, 2 runs (81 to 82 atoms): 112 to 179 s each on 8 vCPUs (AMD EPYC, Intel Xeon).", "r²SCAN relaxation (433 atoms): 22 s on one H100.", "rev-vdW-DF2 single point, with a search for lower electronic states, in the DFT code, 2 runs (432 to 433 atoms): 22 to 34 s each on one H100."]}